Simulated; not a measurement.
{"formula": "BaMg2RuGa", "space_group": "P4/mmm", "property": "Mössbauer parameters", "of": {"nucleus": "99Ru"}, "method": {"name": "r²SCAN", "program": "dft", "known_error": "In our tests its isomer shifts missed 11 measured ones by 0.06 mm/s on average, of a range of 1.9."}, "notes": ["The parameters are for atoms at rest. Velocities are for the γ ray of 89.4 keV. The coupling is eQVzz, for the excited level's tabulated quadrupole moment Q of +231 mb (Stone, IAEA, INDC(NDS)-0833, 2021).", "The isomer shift is against Ru metal, from the density at the nucleus by a straight line that is fitted to the measured shifts of 11 sites. Four of those are complex ions, which we calculated in salts of our own choice. We haven't compared this nucleus's calculated couplings with measured ones."], "structure": {"cell": {"a": 5.081, "c": 4.902}, "sites": [["Ba", "1a", 0, 0, 0], ["Mg", "2e", 0, 0.5, 0.5], ["Ru", "1d", 0.5, 0.5, 0.5], ["Ga", "1c", 0.5, 0.5, 0]], "relaxed_in": "r²SCAN", "starting_structure": "a calculated one from the Alexandria database"}, "values": {"sites": {"Ru": {"isomer_shift_mm_per_s": -0.34, "quadrupole_coupling_mm_per_s": -0.3, "Vzz_1e21_V_per_m2": -3.93, "asymmetry": 0, "Vzz_axis": "along c (towards a neighbouring Ga)"}}}, "ground_state": {"method": "r²SCAN", "program": "dft", "energy_above_hull_meV_per_atom": 53, "magnetic_order": "none"}, "notes_on_the_results": {"notes": ["By Löwdin's projections, Ru's d orbitals hold 8.00 electrons, and dxy + dx²−y² − (dxz + dyz)/2 − dz² is +0.37, with z along the axis of Vzz. These counts move charge from anions to cations, so they compare only between sites with like neighbours, and to about 0.03 electron. A positive imbalance makes Vzz more positive, but uneven p orbitals, which aren't counted, often outweigh it."]}, "run_times": {"this_property": ["r²SCAN single point with electric field gradients, 2 runs (5 atoms): 17 s (1,458 k-points) and 27 s (3,168 k-points) on 4 vCPUs (AMD EPYC).", "r²SCAN single point (5 atoms, 686 k-points): 15 s on 4 vCPUs (AMD EPYC).", "Together these used 3.9 vCPU-minutes."]}}